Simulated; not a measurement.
{"material": "amorphous Si₇₄Mg₁₈Ti₈ oxide", "family": "silicate glasses and oxynitrides", "design": {"base": "Si", "second": "Ti", "second_percent": 8, "third": "Mg", "third_percent": 18, "fourth": null, "fourth_percent": 0, "nitrogen": 0}, "nominal_atomic_percent": {"Mg": 6.38, "O": 64.54, "Si": 26.24, "Ti": 2.84}, "method": "One cell of this glass, which learned potentials quenched from the melt and DFT then relaxed. One cell's values scatter about the glass's. Springs kept the hot anions from pairing. So fast a quench leaves more disorder than a real glass has, and the composition may really crystallise or unmix. VASP then calculated the cells in r²SCAN+rVV10 at one k-point, without spin. A cell counts as relaxed if no force is over 0.15 eV/Å. A learned potential proposes how the ions follow a strain or a field, and directions in which it slides are pinned. That can leave one cell's modulus a fifth too high. The moduli are Voigt's averages, an upper bound. Neighbours are counted within 1.32 times the cation's usual distance to its three nearest anions, and their means are over the cations. The mean bond length averages each kind of bond's median. The formation energy is from the elements' crystals and molecules, whose runs had their own cutoff and k-meshes, with no correction. The electrons' responses are plain r²SCAN's. The spectrum is of independent electrons on a finer mesh, with the empty bands raised by HSE06's shift. Tauc's line is fitted where α is 30,000 to 100,000 per cm, and no gap is given where it ends well below the cells' lowest transitions. The index is at 633 nm, from ε∞ in a finite field, with that spectrum's dispersion.", "check_against_measurements": {"summary": "Against measurements on dense films and bulk glasses of oxides and oxynitrides, this method's mean error, and its root-mean-square error in a change, were: density 1% low and 5% (45 cases); Young's modulus 18% low and 21% (29 cases); index 1% high and 3% (34 cases); dielectric constant κ 3% low and 37% (76 cases); Tauc gap 13% low and 23% (31 cases, and 1 with no value). Over amorphous materials of all sorts, they were 1% high and 2% for 50 bond lengths, and 1% high and 13% for 53 coordination numbers. No formation energy or thermal conductivity was compared.", "properties": {"density": {"bar": "met", "least_change_taken_as_resolved": "12%"}, "Young's modulus": {"bar": "missed, with an error in a change of 21% (23% among films), against a bar of 11% and 64% for predicting no change", "least_change_taken_as_resolved": "26%"}, "refractive index": {"bar": "missed, with an error in a change of 4.1% among films, against a bar of 3.5% and 19% for predicting no change", "least_change_taken_as_resolved": "7%"}, "dielectric constant κ": {"bar": "missed, with an error in a change of 37% (45% among films), against a bar of 15% and 90% for predicting no change", "least_change_taken_as_resolved": "57%"}, "Tauc gap": {"bar": "missed, with an error in a change of 23%, against a bar of 9% and 39% for predicting no change", "least_change_taken_as_resolved": "26%"}, "mean bond length": {"bar": "missed, with an error in a change of 2.7% among films, against a bar of 2% and 22% for predicting no change", "least_change_taken_as_resolved": "4%"}, "mean coordination number": {"bar": "missed, with an error in a change of 13% (15% among films), against a bar of 10% and 69% for predicting no change", "least_change_taken_as_resolved": "17%"}}}, "atoms_in_the_cell": {"Mg": 7, "O": 65, "Si": 27, "Ti": 2}, "density_g_per_cm3": 2.325, "youngs_modulus_gpa": 56.511, "mean_coordination": 4.083, "mean_bond_length_angstrom": 1.711, "formation_energy_ev_per_atom": -2.951, "static_dielectric_constant": 4.622, "refractive_index": 1.514, "tauc_gap_ev": 4.46, "bulk_modulus_gpa": 35.247, "shear_modulus_gpa": 22.92, "electronic_dielectric_constant": 2.261, "hse06_gap_between_levels_at_gamma_ev": 4.646, "failures": [], "structure_from_the_learned_potential": {"cubic_cell_side_angstrom": 11.383, "positions_angstrom": {"Mg": [[4.855, 7.339, 6.139], [6.938, 3.129, 4.831], [5.958, 10.957, 5.259], [4.868, 7.715, 9.056], [5.004, 9.906, 11.065], [5.468, 5.904, 3.069], [2.233, 4.563, 8.722]], "O": [[3.524, 7.397, 7.632], [0.893, 2.523, 2.489], [0.55, 5.263, 2.747], [2.994, 2.024, 6.525], [1.159, 0.306, 0.968], [4.186, 6.147, 4.672], [3.775, 0.051, 5.002], [6.456, 11.167, 7.332], [3.538, 9.229, 3.671], [10.249, 0.3, 4.061], [3.392, 0.127, 2.325], [8.914, 0.743, 7.556], [3.998, 8.136, 10.78], [11.18, 9.612, 5.402], [5.012, 5.191, 0.984], [0.826, 3.365, 8.795], [5.543, 7.72, 2.772], [9.909, 3.59, 10.213], [5.479, 8.942, 5.337], [1.315, 8.821, 7.435], [7.752, 0.364, 2.34], [10.428, 8.051, 9.4], [6.541, 9.963, 0.715], [9.651, 5.39, 4.004], [2.681, 6.705, 1.096], [5.452, 0.901, 9.466], [2.294, 4.037, 4.121], [8.308, 5.981, 8.365], [5.945, 3.47, 10.355], [4.477, 3.136, 8.322], [3.898, 11.158, 7.604], [6.006, 10.265, 3.345], [8.296, 9.151, 2.547], [1.603, 6.64, 5.959], [3.642, 5.01, 10.454], [2.634, 4.146, 1.512], [6.053, 6.515, 7.362], [10.656, 1.226, 9.461], [2.378, 9.377, 1.178], [9.919, 4.604, 1.36], [6.974, 2.373, 8.038], [10.888, 10.515, 7.888], [0.668, 2.597, 11.261], [1.198, 6.462, 8.59], [6.103, 6.148, 10.045], [10.032, 7.105, 2.105], [3.549, 11.165, 11.069], [1.324, 7.982, 10.668], [5.154, 3.355, 5.625], [3.075, 4.557, 6.888], [7.112, 1.26, 5.535], [6.992, 5.068, 3.764], [8.078, 6.871, 5.637], [8.459, 5.647, 10.953], [9.758, 8.997, 0.364], [11.125, 5.852, 10.706], [10.904, 9.448, 2.744], [9.077, 10.422, 9.637], [8.518, 2.754, 3.687], [7.913, 8.063, 9.989], [7.871, 4.583, 6.103], [5.408, 9.597, 9.141], [1.541, 11.264, 6.503], [1.412, 10.862, 3.848], [10.178, 1.476, 1.413]], "Si": [[7.436, 1.109, 7.088], [10.356, 5.603, 2.567], [7.743, 6.476, 9.796], [9.292, 8.933, 10.216], [4.057, 3.224, 6.722], [8.207, 5.506, 4.695], [9.721, 8.691, 1.959], [1.524, 3.964, 2.711], [0.518, 10.049, 6.77], [5.263, 11.001, 8.449], [3.341, 5.316, 0.722], [7.509, 6.012, 6.942], [2.63, 11.005, 0.941], [1.94, 7.368, 7.371], [0.278, 7.109, 9.846], [0.354, 1.684, 1.18], [9.878, 4.882, 11.153], [2.992, 10.746, 3.681], [11.248, 2.692, 9.843], [7.155, 10.273, 2.115], [5.146, 8.887, 3.734], [3.022, 0.437, 6.43], [2.634, 8.119, 0.227], [9.879, 0.079, 8.668], [5.734, 2.443, 9.076], [5.321, 4.898, 10.747], [11.237, 10.431, 3.984]], "Ti": [[2.718, 5.375, 5.247], [9.149, 1.334, 2.958]]}}, "structure_relaxed_by_dft": {"cubic_cell_side_angstrom": 11.382, "positions_angstrom": {"Mg": [[4.835, 7.304, 6.143], [6.936, 3.122, 4.826], [5.993, 10.921, 5.289], [4.848, 7.697, 9.042], [4.995, 9.862, 11.055], [5.435, 5.884, 3.069], [2.228, 4.578, 8.722]], "O": [[3.5, 7.373, 7.63], [0.876, 2.496, 2.492], [0.552, 5.234, 2.806], [3.014, 2.029, 6.528], [1.147, 0.304, 0.939], [4.159, 6.138, 4.672], [3.787, 0.075, 4.963], [6.515, 11.143, 7.358], [3.537, 9.245, 3.657], [10.276, 0.359, 4.057], [3.39, 0.13, 2.279], [8.957, 0.751, 7.537], [3.997, 8.103, 10.781], [11.164, 9.654, 5.401], [4.977, 5.186, 0.987], [0.819, 3.383, 8.792], [5.532, 7.706, 2.786], [9.9, 3.615, 10.217], [5.448, 8.925, 5.356], [1.302, 8.811, 7.411], [7.784, 0.332, 2.37], [10.404, 8.044, 9.38], [6.515, 9.992, 0.723], [9.625, 5.422, 4.008], [2.627, 6.687, 1.065], [5.461, 0.887, 9.472], [2.328, 3.987, 4.122], [8.294, 5.982, 8.379], [5.949, 3.461, 10.37], [4.511, 3.133, 8.319], [3.967, 11.158, 7.546], [6.025, 10.244, 3.371], [8.279, 9.103, 2.525], [1.574, 6.616, 5.948], [3.624, 4.996, 10.435], [2.607, 4.134, 1.506], [6.023, 6.486, 7.382], [10.646, 1.243, 9.493], [2.368, 9.364, 1.174], [9.928, 4.615, 1.374], [7.001, 2.356, 8.06], [10.94, 10.55, 7.912], [0.662, 2.626, 11.267], [1.177, 6.456, 8.582], [6.091, 6.137, 10.047], [10.09, 7.118, 2.108], [3.529, 11.119, 11.021], [1.316, 8.009, 10.631], [5.168, 3.375, 5.626], [3.083, 4.563, 6.893], [7.116, 1.253, 5.543], [6.969, 5.06, 3.771], [8.034, 6.878, 5.65], [8.458, 5.674, 10.975], [9.757, 8.997, 0.352], [11.128, 5.871, 10.728], [10.874, 9.494, 2.739], [9.079, 10.426, 9.615], [8.518, 2.773, 3.68], [7.89, 8.075, 9.993], [7.867, 4.58, 6.11], [5.402, 9.574, 9.135], [1.583, 11.247, 6.487], [1.417, 10.877, 3.823], [10.157, 1.479, 1.379]], "Si": [[7.468, 1.106, 7.096], [10.367, 5.61, 2.586], [7.728, 6.483, 9.811], [9.279, 8.937, 10.202], [4.073, 3.235, 6.728], [8.182, 5.515, 4.703], [9.727, 8.69, 1.948], [1.524, 3.931, 2.726], [0.53, 10.062, 6.768], [5.293, 10.987, 8.45], [3.305, 5.301, 0.704], [7.491, 6.0, 6.959], [2.613, 10.991, 0.905], [1.915, 7.352, 7.358], [0.265, 7.115, 9.835], [0.342, 1.682, 1.163], [9.875, 4.901, 11.167], [2.998, 10.766, 3.65], [11.239, 2.716, 9.846], [7.153, 10.253, 2.125], [5.136, 8.878, 3.746], [3.054, 0.445, 6.404], [2.615, 8.11, 0.209], [9.9, 0.095, 8.675], [5.753, 2.431, 9.091], [5.308, 4.887, 10.749], [11.239, 10.464, 3.978]], "Ti": [[2.692, 5.358, 5.241], [9.157, 1.354, 2.946]]}}, "run_times": ["melt and quench on the learned potential PET-MAD-S 1.6 (with VASP's single points, to correct its pressure), 6 runs (99 to 101 atoms): 6,391 to 7,716 s each on 4 vCPUs (AMD EPYC).", "r²SCAN+rVV10 relaxation in VASP, 6 runs (99 to 101 atoms): 350 to 1,284 s each on 16 vCPUs (AMD EPYC, Intel Xeon).", "r²SCAN response to a field in VASP, 4 runs (99 to 101 atoms): 1,536 to 3,238 s each on 16 vCPUs (AMD EPYC).", "r²SCAN+rVV10 force constants in VASP, 4 runs (99 to 101 atoms): 795 to 935 s each on 16 vCPUs (AMD EPYC, Intel Xeon).", "r²SCAN+rVV10 elastic constants in VASP, 6 runs (99 to 101 atoms): 700 to 1,388 s each on 16 vCPUs (AMD EPYC, Intel Xeon).", "HSE06 levels in VASP, 4 runs (99 to 101 atoms): 151 to 255 s each on 16 vCPUs (AMD EPYC, Intel Xeon).", "r²SCAN optical spectrum in VASP, 4 runs (99 to 101 atoms): 495 to 889 s each on 16 vCPUs (AMD EPYC).", "r²SCAN response to a field in VASP (again, by damped steps, as the Born charges had missed their sum rule), 2 runs (101 atoms): 1,793 to 2,005 s each on 16 vCPUs (AMD EPYC)."]}